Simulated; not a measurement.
{"formula": "Y6CrGe2S14", "space_group": "P1", "property": "surface energy and band edges", "of": {"face": "(0 1 0)", "terminations": ["S, with S at 0.49 Å and Y at 1.06 Å beneath it as cut", "S, with S at 0.46 Å and Y at 1.00 Å beneath it as cut"]}, "method": {"name": "r²SCAN on a slab, with HSE06 for the band edges that are marked so", "program": "dft", "known_error": "Magnets with a gap are untested, and on ten faces of other crystals ionisation energies were on average 0.8 eV too low in r²SCAN and 0.4 eV off in HSE06, and up to 1.7 and 1.1 too low."}, "notes": ["The slab was started in the crystal's magnetic order, and no other was tried at the face.", "The moments are sizes, for each element's outermost atoms, however deep those lie. Each is within a sphere whose radius is about 0.4 of its atom's shortest bond, so a change in that bond at the face changes the value by that alone.", "The cut breaks 13.9 Y–S (2.82 to 3.00 Å) bonds per nm², for the two new faces together.", "The slab's two sides differ, so its energy and stress are their means, and any pair of numbers is in the order of the terminations.", "The slab's atoms weren't shaken in DFT, so any distortion that orders the orbitals at the face may have been missed. In our tests with a U on six faces whose ions have a choice of orbitals, shaking lowered two surface energies, by 12 and 23%.", "The slab is bare and stoichiometric. A learned potential (PET-OMat) chose its cut and starting positions, from which r²SCAN relaxed it, with its middle held. A reconstruction may have been missed.", "The remaining notes are on the crystal's structure and ground state.", "r²SCAN can choose the wrong magnetic order, or give one to a crystal that really has none."], "caution": "The crystal's structure or ground state is in some doubt; see the notes after the results.", "values": {"mean_surface_energy_J_per_m2": 0.65, "ionisation_energy_eV": [4.38, 4.53], "electron_affinity_eV": [3.76, 3.91], "ionisation_energy_hse06_eV": [5.17, 5.31], "electron_affinity_hse06_eV": [3.41, 3.56], "mean_tensile_surface_stress_averaged_over_directions_N_per_m": 2.0, "outer_atoms_move_out_from_slab_middle_A": [{"S": -0.09}, {"S": 0.06}], "moment_within_spheres_of_topmost_atoms_μB": [{"Cr": 3.28}, {"Cr": 3.22}], "their_moment_within_spheres_in_the_crystal_μB": [{"Cr": 3.28}, {"Cr": 3.28}]}, "structure": {"cell": {"a": 5.897, "b": 9.684, "c": 9.783, "alpha": 60.57, "beta": 89.49, "gamma": 89.98}, "sites": [["Y", "1a", 0, 0, 0], ["Y", "1a", 0.0007, 0.5028, 0.9211], ["Y", "1a", 0.492, 0.6438, 0.1419], ["Y", "1a", 0.4914, 0.7239, 0.5634], ["Y", "1a", 0.4941, 0.2177, 0.64], ["Y", "1a", 0.9953, 0.0859, 0.414], ["Cr", "1a", 0.8036, 0.865, 0.7743], ["Ge", "1a", 0.4229, 0.1938, 0.1124], ["Ge", "1a", 0.9138, 0.5305, 0.4463], ["S", "1a", 0.0387, 0.1076, 0.6816], ["S", "1a", 0.0411, 0.7663, 0.6316], ["S", "1a", 0.0559, 0.7067, 0.0396], ["S", "1a", 0.2629, 0.9568, 0.2553], ["S", "1a", 0.2636, 0.3434, 0.1999], ["S", "1a", 0.2673, 0.2852, 0.8769], ["S", "1a", 0.2864, 0.5266, 0.4508], ["S", "1a", 0.5565, 0.0167, 0.52], ["S", "1a", 0.5723, 0.9601, 0.923], ["S", "1a", 0.5731, 0.6222, 0.8788], ["S", "1a", 0.7563, 0.3838, 0.3554], ["S", "1a", 0.756, 0.7674, 0.3046], ["S", "1a", 0.7545, 0.4383, 0.6818], ["S", "1a", 0.7948, 0.1974, 0.1097]], "relaxed_in": "r²SCAN", "starting_structure": "a calculated one from the Materials Project", "slab": {"atoms": 138, "thickness_A": 25.3, "surface_cell": {"a": 9.78, "b": 11.79, "gamma": 90.5}}}, "ground_state": {"method": "r²SCAN", "program": "dft", "energy_above_hull_meV_per_atom": 16, "magnetic_order": "antiferromagnetic"}, "notes_on_the_results": {"notes": ["The remaining notes are on the crystal's structure and ground state.", "Without a U, the gap in r²SCAN of a compound with moments on an open d shell can be several times too narrow."]}, "run_times": {"this_property": ["The learned potential PET-OMat, first guess at the structure, which DFT may not use (46 atoms): 11 s on 4 vCPUs (Intel Xeon).", "The learned potential PET-OMat, screening and relaxations of candidate slabs, 5 runs: from 77 s (at most 96 atoms, 1 face) to 4.7 min (at most 200 atoms, 6 faces) on 16 vCPUs (AMD EPYC), summing to 13 min.", "r²SCAN single point, 25 runs (spin-polarised): from 40 s (46 atoms, 36 k-points) to 11 min (138 atoms, 9 k-points, cell with vacuum) on 16 vCPUs, summing to 1.7 h.", "r²SCAN single point, 5 runs (138 atoms, spin-polarised, cell with vacuum): from 7.9 min (25 k-points) to 23 min (24 k-points) on 32 vCPUs, summing to 74 min.", "r²SCAN relaxation in a fixed cell, 6 runs (spin-polarised, cell with vacuum): from 1.9 min (92 atoms, 4 k-points, 7 steps) to 11 min (138 atoms, 6 k-points, 9 steps) on 16 vCPUs, summing to 34 min.", "r²SCAN single point with band energies, 5 runs (spin-polarised): from 18 s (46 atoms, 12 k-points, bands at 1 k-point) to 12 min (138 atoms, 9 k-points, bands at 14 k-points, cell with vacuum) on 16 vCPUs, summing to 32 min.", "HSE06 single point with band energies (46 atoms, 8 k-points, bands at 4 k-points, spin-polarised): 2.6 min on 32 vCPUs (AMD EPYC).", "HSE06 single point, 3 runs (92 atoms, 4 k-points, spin-polarised, cell with vacuum): 11 to 13 min each on 16 vCPUs, summing to 35 min.", "Together these used 99 vCPU-hours.", "These runs were for 8 cuts of its faces together."]}}